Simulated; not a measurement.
{"formula": "Bi34Ir3Br37", "space_group": "P1", "property": "electric field gradients and quadrupole couplings", "method": {"name": "r²SCAN+rVV10", "program": "dft", "known_error": "These runs use's own PAW data, which differ from the ground state's."}, "notes": ["Spin–orbit coupling is left out, which can move the gradients at and beside Bi and Ir. In our tests it moved some heavy elements' by next to nothing, and Bi's in Bi₂Se₃ by over half."], "caution": "Some of these results are doubtful; see the notes after them.", "structure": {"cell": {"a": 12.985, "b": 13.072, "c": 16.311, "alpha": 89.5, "beta": 89.63, "gamma": 61.04}, "sites": [["Bi", "1a", 0, 0, 0], ["Bi", "1a", 0.0403, 0.5813, 1.0216], ["Bi", "1a", 0.0169, 0.4069, 0.3341], ["Bi", "1a", -0.0169, 0.4849, 0.8481], ["Bi", "1a", 0.0893, 0.6562, 0.3322], ["Bi", "1a", 0.0923, 0.646, 0.8478], ["Bi", "1a", 0.1631, 0.3179, -0.0295], ["Bi", "1a", 0.2142, 0.2745, 0.5183], ["Bi", "1a", 0.2891, 0.5219, 0.5163], ["Bi", "1a", 0.3079, 0.4771, -0.0167], ["Bi", "1a", 0.3044, 0.9218, 0.8568], ["Bi", "1a", 0.2705, 0.3845, 0.8202], ["Bi", "1a", 0.3321, 0.3389, 0.3226], ["Bi", "1a", 0.3216, 0.9334, 0.3321], ["Bi", "1a", 0.3519, 0.7477, 0.6586], ["Bi", "1a", 0.432, 0.9894, 0.6663], ["Bi", "1a", 0.468, 0.9072, 0.1838], ["Bi", "1a", 0.4208, 0.6906, 0.266], ["Bi", "1a", 0.5438, 0.6028, 0.8446], ["Bi", "1a", 0.5888, 0.7755, 0.3512], ["Bi", "1a", 0.6238, 0.8496, 0.8522], ["Bi", "1a", 0.6272, 0.2722, 0.1867], ["Bi", "1a", 0.6519, 0.6442, 0.1904], ["Bi", "1a", 0.6694, 0.6761, 0.6562], ["Bi", "1a", 0.6789, 0.0812, 0.9948], ["Bi", "1a", 0.6515, 0.1718, 0.5079], ["Bi", "1a", 0.7687, 0.3176, 0.9964], ["Bi", "1a", 0.7869, 0.2932, 0.5523], ["Bi", "1a", 0.7537, 0.139, 0.691], ["Bi", "1a", 0.8508, 0.9486, 0.1878], ["Bi", "1a", 0.9538, 0.177, 0.1894], ["Bi", "1a", 0.9214, 1.0194, 0.537], ["Bi", "1a", 0.9701, 0.5938, 0.5254], ["Bi", "1a", 0.9853, 0.1302, 0.6749], ["Ir", "1a", 0.1522, 0.4648, 0.426], ["Ir", "1a", 0.4866, 0.7971, 0.7578], ["Ir", "1a", 0.8111, 0.1337, 0.0934], ["Br", "1a", 0.068, 0.1948, 0.4261], ["Br", "1a", 0.0739, 0.7887, 0.1021], ["Br", "1a", 0.1038, 0.6664, 0.636], ["Br", "1a", 0.0538, 0.961, 0.2845], ["Br", "1a", 0.1238, 0.8947, 0.7587], ["Br", "1a", 0.1637, 0.0519, 0.0907], ["Br", "1a", 0.2068, 0.2558, 0.2193], ["Br", "1a", 0.2248, 0.1441, 0.7682], ["Br", "1a", 0.2162, 0.7461, 0.4369], ["Br", "1a", 0.2714, 0.9566, 0.5552], ["Br", "1a", 0.2808, 0.5289, 0.2055], ["Br", "1a", 0.31, 0.713, 0.9466], ["Br", "1a", 0.4032, 0.2934, 0.614], ["Br", "1a", 0.4233, 0.5175, 0.7403], ["Br", "1a", 0.4197, 0.1179, 0.422], ["Br", "1a", 0.4366, 0.9812, 0.9763], ["Br", "1a", 0.4344, 0.2541, 0.0717], ["Br", "1a", 0.4937, 0.4125, 0.4043], ["Br", "1a", 0.5441, 0.4837, 0.0775], ["Br", "1a", 0.5319, 0.6175, 0.5392], ["Br", "1a", 0.546, 0.0792, 0.7792], ["Br", "1a", 0.5834, 0.0429, 0.2273], ["Br", "1a", 0.6151, 0.2797, 0.8805], ["Br", "1a", 0.6272, 0.8744, 0.5501], ["Br", "1a", 0.7423, 0.6185, 0.9471], ["Br", "1a", 0.7344, 0.4007, 0.2693], ["Br", "1a", 0.7647, 0.8406, 0.0675], ["Br", "1a", 0.752, 0.4508, 0.7521], ["Br", "1a", 0.8093, 0.5261, 0.4447], ["Br", "1a", 0.7491, 0.1322, 0.3401], ["Br", "1a", 0.823, 0.7522, 0.7369], ["Br", "1a", 0.8637, 0.9463, 0.8768], ["Br", "1a", 0.8748, 0.8086, 0.4214], ["Br", "1a", 0.9203, 0.3859, 0.0908], ["Br", "1a", 0.93, 0.6173, 0.2248], ["Br", "1a", 0.9745, 0.1938, 0.8882], ["Br", "1a", 1.0267, 0.4025, 0.6518]], "relaxed_in": "r²SCAN+rVV10", "starting_structure": "a calculated one from the Materials Project"}, "values": {"sites": {"Bi1": {"Vzz_1e21_V_per_m2": -179, "asymmetry": 0.02, "Vzz_axis": "towards a neighbouring Ir", "isotope": "209Bi", "quadrupole_coupling_size_MHz": 1823, "highest_NQR_line_MHz": 304}, "Bi2": {"Vzz_1e21_V_per_m2": 35.3, "asymmetry": 0.78, "Vzz_axis": "at 65° to its shortest bond (to Bi)", "isotope": "209Bi", "quadrupole_coupling_size_MHz": 361, "highest_NQR_line_MHz": 57.0}, "Bi3": {"Vzz_1e21_V_per_m2": -181, "asymmetry": 0.02, "Vzz_axis": "towards a neighbouring Ir", "isotope": "209Bi", "quadrupole_coupling_size_MHz": 1851, "highest_NQR_line_MHz": 309}, "Bi4": {"Vzz_1e21_V_per_m2": 63.7, "asymmetry": 0.68, "Vzz_axis": "at 84° to its shortest bond (to Bi)", "isotope": "209Bi", "quadrupole_coupling_size_MHz": 650, "highest_NQR_line_MHz": 104}, "Bi5": {"Vzz_1e21_V_per_m2": -182, "asymmetry": 0.02, "Vzz_axis": "towards a neighbouring Ir", "isotope": "209Bi", "quadrupole_coupling_size_MHz": 1854, "highest_NQR_line_MHz": 309}, "Bi6": {"Vzz_1e21_V_per_m2": -22.9, "asymmetry": 0.52, "Vzz_axis": "at 51° to its shortest bond (to Bi)", "isotope": "209Bi", "quadrupole_coupling_size_MHz": 234, "highest_NQR_line_MHz": 38.1}, "Bi7": {"Vzz_1e21_V_per_m2": -36.4, "asymmetry": 0.95, "Vzz_axis": "at 32° to its shortest bond (to Bi)", "isotope": "209Bi", "quadrupole_coupling_size_MHz": 372, "highest_NQR_line_MHz": 57.2}, "Bi8": {"Vzz_1e21_V_per_m2": -190, "asymmetry": 0.03, "Vzz_axis": "towards a neighbouring Ir", "isotope": "209Bi", "quadrupole_coupling_size_MHz": 1939, "highest_NQR_line_MHz": 323}, "Bi9": {"Vzz_1e21_V_per_m2": -183, "asymmetry": 0.01, "Vzz_axis": "towards a neighbouring Ir", "isotope": "209Bi", "quadrupole_coupling_size_MHz": 1869, "highest_NQR_line_MHz": 311}, "Bi10": {"Vzz_1e21_V_per_m2": 65.1, "asymmetry": 0.71, "Vzz_axis": "at 18° to its shortest bond (to Br)", "isotope": "209Bi", "quadrupole_coupling_size_MHz": 665, "highest_NQR_line_MHz": 106}, "Bi11": {"Vzz_1e21_V_per_m2": -191, "asymmetry": 0.02, "Vzz_axis": "towards a neighbouring Ir", "isotope": "209Bi", "quadrupole_coupling_size_MHz": 1946, "highest_NQR_line_MHz": 324}, "Bi12": {"Vzz_1e21_V_per_m2": 27.0, "asymmetry": 0.6, "Vzz_axis": "at 57° to its shortest bond (to Bi)", "isotope": "209Bi", "quadrupole_coupling_size_MHz": 276, "highest_NQR_line_MHz": 44.6}, "Bi13": {"Vzz_1e21_V_per_m2": -181, "asymmetry": 0.02, "Vzz_axis": "towards a neighbouring Ir", "isotope": "209Bi", "quadrupole_coupling_size_MHz": 1848, "highest_NQR_line_MHz": 308}, "Bi14": {"Vzz_1e21_V_per_m2": -28.2, "asymmetry": 0.62, "Vzz_axis": "at 38° to its shortest bond (to Bi)", "isotope": "209Bi", "quadrupole_coupling_size_MHz": 288, "highest_NQR_line_MHz": 46.5}, "Bi15": {"Vzz_1e21_V_per_m2": -181, "asymmetry": 0.01, "Vzz_axis": "towards a neighbouring Ir", "isotope": "209Bi", "quadrupole_coupling_size_MHz": 1844, "highest_NQR_line_MHz": 307}, "Bi16": {"Vzz_1e21_V_per_m2": -179, "asymmetry": 0.01, "Vzz_axis": "towards a neighbouring Ir", "isotope": "209Bi", "quadrupole_coupling_size_MHz": 1822, "highest_NQR_line_MHz": 304}, "Bi17": {"Vzz_1e21_V_per_m2": -66.5, "asymmetry": 0.98, "isotope": "209Bi", "quadrupole_coupling_size_MHz": 678, "highest_NQR_line_MHz": 104}, "Bi18": {"Vzz_1e21_V_per_m2": 40.3, "asymmetry": 0.91, "Vzz_axis": "at 69° to its shortest bond (to Bi)", "isotope": "209Bi", "quadrupole_coupling_size_MHz": 411, "highest_NQR_line_MHz": 63.7}, "Bi19": {"Vzz_1e21_V_per_m2": -188, "asymmetry": 0.03, "Vzz_axis": "towards a neighbouring Ir", "isotope": "209Bi", "quadrupole_coupling_size_MHz": 1913, "highest_NQR_line_MHz": 319}, "Bi20": {"Vzz_1e21_V_per_m2": -34.1, "asymmetry": 0.18, "Vzz_axis": "at 38° to its shortest bond (to Bi)", "isotope": "209Bi", "quadrupole_coupling_size_MHz": 348, "highest_NQR_line_MHz": 57.9}, "Bi21": {"Vzz_1e21_V_per_m2": -181, "asymmetry": 0.01, "Vzz_axis": "towards a neighbouring Ir", "isotope": "209Bi", "quadrupole_coupling_size_MHz": 1852, "highest_NQR_line_MHz": 309}, "Bi22": {"Vzz_1e21_V_per_m2": -190, "asymmetry": 0.01, "Vzz_axis": "towards a neighbouring Ir", "isotope": "209Bi", "quadrupole_coupling_size_MHz": 1942, "highest_NQR_line_MHz": 324}, "Bi23": {"Vzz_1e21_V_per_m2": 55.6, "asymmetry": 0.4, "Vzz_axis": "towards a neighbouring Br", "isotope": "209Bi", "quadrupole_coupling_size_MHz": 567, "highest_NQR_line_MHz": 93.3}, "Bi24": {"Vzz_1e21_V_per_m2": -183, "asymmetry": 0.02, "Vzz_axis": "towards a neighbouring Ir", "isotope": "209Bi", "quadrupole_coupling_size_MHz": 1865, "highest_NQR_line_MHz": 311}, "Bi25": {"Vzz_1e21_V_per_m2": -183, "asymmetry": 0.0, "Vzz_axis": "towards a neighbouring Ir", "isotope": "209Bi", "quadrupole_coupling_size_MHz": 1871, "highest_NQR_line_MHz": 312}, "Bi26": {"Vzz_1e21_V_per_m2": -54.6, "asymmetry": 0.78, "Vzz_axis": "towards a neighbouring Bi", "isotope": "209Bi", "quadrupole_coupling_size_MHz": 557, "highest_NQR_line_MHz": 88.1}, "Bi27": {"Vzz_1e21_V_per_m2": -180, "asymmetry": 0.01, "Vzz_axis": "towards a neighbouring Ir", "isotope": "209Bi", "quadrupole_coupling_size_MHz": 1841, "highest_NQR_line_MHz": 307}, "Bi28": {"Vzz_1e21_V_per_m2": -35.8, "asymmetry": 0.49, "Vzz_axis": "at 35° to its shortest bond (to Bi)", "isotope": "209Bi", "quadrupole_coupling_size_MHz": 365, "highest_NQR_line_MHz": 59.6}, "Bi29": {"Vzz_1e21_V_per_m2": -43.6, "asymmetry": 0.49, "Vzz_axis": "at 32° to its shortest bond (to Bi)", "isotope": "209Bi", "quadrupole_coupling_size_MHz": 445, "highest_NQR_line_MHz": 72.6}, "Bi30": {"Vzz_1e21_V_per_m2": -189, "asymmetry": 0.03, "Vzz_axis": "towards a neighbouring Ir", "isotope": "209Bi", "quadrupole_coupling_size_MHz": 1931, "highest_NQR_line_MHz": 322}, "Bi31": {"Vzz_1e21_V_per_m2": -179, "asymmetry": 0.07, "Vzz_axis": "towards a neighbouring Ir", "isotope": "209Bi", "quadrupole_coupling_size_MHz": 1827, "highest_NQR_line_MHz": 304}, "Bi32": {"Vzz_1e21_V_per_m2": -31.6, "asymmetry": 0.44, "Vzz_axis": "at 39° to its shortest bond (to Bi)", "isotope": "209Bi", "quadrupole_coupling_size_MHz": 323, "highest_NQR_line_MHz": 52.9}, "Bi33": {"Vzz_1e21_V_per_m2": -187, "asymmetry": 0.03, "Vzz_axis": "towards a neighbouring Ir", "isotope": "209Bi", "quadrupole_coupling_size_MHz": 1908, "highest_NQR_line_MHz": 318}, "Bi34": {"Vzz_1e21_V_per_m2": 62.5, "asymmetry": 0.43, "Vzz_axis": "towards a neighbouring Br", "isotope": "209Bi", "quadrupole_coupling_size_MHz": 638, "highest_NQR_line_MHz": 105}, "Ir1": {"Vzz_1e21_V_per_m2": -1.88, "asymmetry": 0.35, "isotope": "191Ir", "quadrupole_coupling_size_MHz": 37.2, "highest_NQR_line_MHz": 18.9}, "Ir2": {"Vzz_1e21_V_per_m2": 2.62, "asymmetry": 0.39, "isotope": "191Ir", "quadrupole_coupling_size_MHz": 51.8, "highest_NQR_line_MHz": 26.5}, "Ir3": {"Vzz_1e21_V_per_m2": 2.92, "asymmetry": 0.74, "isotope": "191Ir", "quadrupole_coupling_size_MHz": 57.7, "highest_NQR_line_MHz": 31.3}, "Br1": {"Vzz_1e21_V_per_m2": -13.5, "asymmetry": 0.73, "isotope": "79Br", "quadrupole_coupling_size_MHz": 101, "highest_NQR_line_MHz": 54.9}, "Br2": {"Vzz_1e21_V_per_m2": -13.1, "asymmetry": 0.78, "isotope": "79Br", "quadrupole_coupling_size_MHz": 97.8, "highest_NQR_line_MHz": 53.6}, "Br3": {"Vzz_1e21_V_per_m2": -13.2, "asymmetry": 0.98, "isotope": "79Br", "quadrupole_coupling_size_MHz": 98.8, "highest_NQR_line_MHz": 56.8}, "Br4": {"Vzz_1e21_V_per_m2": -20.6, "asymmetry": 0.54, "isotope": "79Br", "quadrupole_coupling_size_MHz": 154, "highest_NQR_line_MHz": 80.7}, "Br5": {"Vzz_1e21_V_per_m2": 10.4, "asymmetry": 0.72, "isotope": "79Br", "quadrupole_coupling_size_MHz": 77.8, "highest_NQR_line_MHz": 42.1}, "Br6": {"Vzz_1e21_V_per_m2": -19.7, "asymmetry": 0.63, "isotope": "79Br", "quadrupole_coupling_size_MHz": 147, "highest_NQR_line_MHz": 78.2}, "Br7": {"Vzz_1e21_V_per_m2": -15.4, "asymmetry": 0.76, "isotope": "79Br", "quadrupole_coupling_size_MHz": 115, "highest_NQR_line_MHz": 62.6}, "Br8": {"Vzz_1e21_V_per_m2": -11.8, "asymmetry": 0.87, "isotope": "79Br", "quadrupole_coupling_size_MHz": 87.7, "highest_NQR_line_MHz": 49.1}, "Br9": {"Vzz_1e21_V_per_m2": -13.9, "asymmetry": 0.9, "isotope": "79Br", "quadrupole_coupling_size_MHz": 104, "highest_NQR_line_MHz": 58.7}, "Br10": {"Vzz_1e21_V_per_m2": -12.7, "asymmetry": 0.86, "isotope": "79Br", "quadrupole_coupling_size_MHz": 94.8, "highest_NQR_line_MHz": 52.9}, "Br11": {"Vzz_1e21_V_per_m2": 12.3, "asymmetry": 0.83, "isotope": "79Br", "quadrupole_coupling_size_MHz": 91.8, "highest_NQR_line_MHz": 50.8}, "Br12": {"Vzz_1e21_V_per_m2": 19.2, "asymmetry": 0.63, "isotope": "79Br", "quadrupole_coupling_size_MHz": 143, "highest_NQR_line_MHz": 76.2}, "Br13": {"Vzz_1e21_V_per_m2": 10.2, "asymmetry": 0.6, "isotope": "79Br", "quadrupole_coupling_size_MHz": 75.9, "highest_NQR_line_MHz": 40.1}, "Br14": {"Vzz_1e21_V_per_m2": -17.0, "asymmetry": 0.76, "isotope": "79Br", "quadrupole_coupling_size_MHz": 127, "highest_NQR_line_MHz": 69.3}, "Br15": {"Vzz_1e21_V_per_m2": 11.1, "asymmetry": 0.92, "isotope": "79Br", "quadrupole_coupling_size_MHz": 82.7, "highest_NQR_line_MHz": 46.9}, "Br16": {"Vzz_1e21_V_per_m2": -13.1, "asymmetry": 0.98, "isotope": "79Br", "quadrupole_coupling_size_MHz": 98.1, "highest_NQR_line_MHz": 56.3}, "Br17": {"Vzz_1e21_V_per_m2": 19.5, "asymmetry": 0.21, "isotope": "79Br", "quadrupole_coupling_size_MHz": 146, "highest_NQR_line_MHz": 73.3}, "Br18": {"Vzz_1e21_V_per_m2": 5.35, "asymmetry": 0.2, "isotope": "79Br", "quadrupole_coupling_size_MHz": 39.9, "highest_NQR_line_MHz": 20.1}, "Br19": {"Vzz_1e21_V_per_m2": -9.45, "asymmetry": 0.98, "isotope": "79Br", "quadrupole_coupling_size_MHz": 70.5, "highest_NQR_line_MHz": 40.6}, "Br20": {"Vzz_1e21_V_per_m2": -15.4, "asymmetry": 0.79, "isotope": "79Br", "quadrupole_coupling_size_MHz": 115, "highest_NQR_line_MHz": 63.0}, "Br21": {"Vzz_1e21_V_per_m2": -14.4, "asymmetry": 0.77, "isotope": "79Br", "quadrupole_coupling_size_MHz": 108, "highest_NQR_line_MHz": 58.9}, "Br22": {"Vzz_1e21_V_per_m2": 25.1, "asymmetry": 0.52, "isotope": "79Br", "quadrupole_coupling_size_MHz": 187, "highest_NQR_line_MHz": 97.8}, "Br23": {"Vzz_1e21_V_per_m2": -12.0, "asymmetry": 0.88, "isotope": "79Br", "quadrupole_coupling_size_MHz": 89.8, "highest_NQR_line_MHz": 50.3}, "Br24": {"Vzz_1e21_V_per_m2": -16.8, "asymmetry": 0.56, "isotope": "79Br", "quadrupole_coupling_size_MHz": 125, "highest_NQR_line_MHz": 65.7}, "Br25": {"Vzz_1e21_V_per_m2": 12.8, "asymmetry": 0.78, "isotope": "79Br", "quadrupole_coupling_size_MHz": 95.5, "highest_NQR_line_MHz": 52.4}, "Br26": {"Vzz_1e21_V_per_m2": 16.9, "asymmetry": 0.81, "isotope": "79Br", "quadrupole_coupling_size_MHz": 126, "highest_NQR_line_MHz": 69.5}, "Br27": {"Vzz_1e21_V_per_m2": -16.0, "asymmetry": 0.73, "isotope": "79Br", "quadrupole_coupling_size_MHz": 119, "highest_NQR_line_MHz": 64.8}, "Br28": {"Vzz_1e21_V_per_m2": -13.4, "asymmetry": 0.95, "isotope": "79Br", "quadrupole_coupling_size_MHz": 100.0, "highest_NQR_line_MHz": 57.0}, "Br29": {"Vzz_1e21_V_per_m2": -9.58, "asymmetry": 0.81, "isotope": "79Br", "quadrupole_coupling_size_MHz": 71.5, "highest_NQR_line_MHz": 39.5}, "Br30": {"Vzz_1e21_V_per_m2": 23.9, "asymmetry": 0.51, "isotope": "79Br", "quadrupole_coupling_size_MHz": 179, "highest_NQR_line_MHz": 93.1}, "Br31": {"Vzz_1e21_V_per_m2": -13.6, "asymmetry": 0.7, "isotope": "79Br", "quadrupole_coupling_size_MHz": 101, "highest_NQR_line_MHz": 54.6}, "Br32": {"Vzz_1e21_V_per_m2": -15.2, "asymmetry": 0.79, "isotope": "79Br", "quadrupole_coupling_size_MHz": 114, "highest_NQR_line_MHz": 62.5}, "Br33": {"Vzz_1e21_V_per_m2": -14.2, "asymmetry": 0.8, "isotope": "79Br", "quadrupole_coupling_size_MHz": 106, "highest_NQR_line_MHz": 58.6}, "Br34": {"Vzz_1e21_V_per_m2": 11.6, "asymmetry": 0.88, "isotope": "79Br", "quadrupole_coupling_size_MHz": 86.6, "highest_NQR_line_MHz": 48.5}, "Br35": {"Vzz_1e21_V_per_m2": -13.6, "asymmetry": 0.76, "isotope": "79Br", "quadrupole_coupling_size_MHz": 101, "highest_NQR_line_MHz": 55.3}, "Br36": {"Vzz_1e21_V_per_m2": -12.8, "asymmetry": 0.96, "isotope": "79Br", "quadrupole_coupling_size_MHz": 95.3, "highest_NQR_line_MHz": 54.5}, "Br37": {"Vzz_1e21_V_per_m2": 14.1, "asymmetry": 0.72, "isotope": "79Br", "quadrupole_coupling_size_MHz": 105, "highest_NQR_line_MHz": 57.0}}}, "ground_state": {"method": "r²SCAN+rVV10", "program": "dft", "energy_above_hull_meV_per_atom": 32, "magnetic_order": "none"}, "notes_on_the_results": {"notes": ["The gradients are for atoms at rest. Vzz is the tensor's principal value of largest size. A coupling is the size of eQVzz/h, for the isotope's tabulated quadrupole moment Q (Stone, IAEA, INDC(NDS)-0833, 2021, and for Bi arXiv:2503.19488). A site's number counts its element's sites in the structure's order.", "By Löwdin's projections in the DFT code, Bi11's p orbital along the axis of Vzz holds 1.31 electrons, and the two across it 0.62 each on average; Bi22's p orbital along the axis of Vzz holds 1.30 electrons, and the two across it 0.62 each on average; Bi8's p orbital along the axis of Vzz holds 1.31 electrons, and the two across it 0.62 each on average. These counts move charge from anions to cations, so they compare only between sites with like neighbours, and to about 0.03 electron. In our tests such counts followed large changes of a gradient, but not always those of about 10%.", "The gradient at Ir1, Ir2 and Ir3 is less sure than the known error says.", "Where the asymmetry is near 1, Vzz's sign and axis say little.", "The remaining notes are on the crystal's structure and ground state.", "The crystal's relaxation moved far from the starting structure.", "The crystal's strongest bonds, judged by their lengths, formed layers before its relaxation, and now form a three-dimensional network.", "The ground state's band edges weren't searched for again with spin–orbit coupling, so its gap with that may be too wide.", "In our tests on compounds of Rh, Ir, Pd, Pt or Au with oxygen or a halogen, so narrow a gap in r²SCAN+rVV10 was typically 45 to 65% narrower than HSE06's, which may itself be too wide."]}, "run_times": {"this_property": ["r²SCAN+rVV10 single point with electric field gradients (74 atoms, 3×3×3 k-mesh): 3.1 min on 16 vCPUs (Intel Xeon).", "r²SCAN+rVV10 single point (74 atoms, 3×3×3 k-mesh): 15 min on 16 vCPUs (Intel Xeon).", "Together these used 4.8 vCPU-hours."]}}